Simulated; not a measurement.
{"formula": "ScPdCuAl", "space_group": "F-43m", "property": "Bader charges", "method": {"name": "r²SCAN, with Bader's analysis of the density", "program": "our DFT code", "known_error": "In our tests on over 100 crystals, our DFT code's and VASP's mean charges of an element differed by 0.01 e in the median, and by about 0.3 e at most, in perchlorates, where our DFT code's match a calculation with all the electrons."}, "notes": ["A Bader charge is not an oxidation state: in a salt it's usually smaller, and in an alloy it also counts how the atoms share the space.", "Our own script averages the atoms' charges, and gives any maximum of the density on a bond between two like atoms of a non-metal or metalloid to those atoms.", "Electrons between the atoms, as in an electride, count as an atom's unless the density has a maximum there."], "structure": {"cell": {"a": 6.267}, "sites": [["Sc", "4a", 0, 0, 0], ["Pd", "4c", 0.25, 0.25, 0.25], ["Cu", "4d", 0.75, 0.75, 0.75], ["Al", "4b", 0.5, 0.5, 0.5]], "relaxed_in": "r²SCAN", "starting_structure": "a calculated one from the Open Quantum Materials Database"}, "values": {"mean_charges_e": {"Sc": 1.58, "Pd": -1.78, "Cu": -0.85, "Al": 1.05}, "mean_basin_volumes_Å3": {"Sc": 10.1, "Pd": 23.4, "Cu": 17.1, "Al": 10.9}}, "ground_state": {"method": "r²SCAN", "program": "our DFT code", "energy_above_hull_meV_per_atom": 21, "magnetic_order": "none"}, "run_times": {"this_property": ["Our DFT code, r²SCAN single point with Bader charges (4 atoms, 15×15×15 k-mesh): 13 s on 4 vCPUs (AMD EPYC)."]}}